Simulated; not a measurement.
{"formula": "BaTi8O16", "space_group": "I-4", "property": "band gap", "method": {"name": "HSE06, without phonons or spin–orbit coupling", "program": "dft", "known_error": "In our tests on seven magnetic oxides of Ti or V, HSE06's gap was 0.9 to 2.2 eV wider than the measured one."}, "notes": ["HSE06 can hold up moments and open a false gap in a compound that is really a metal, as many with one d electron or a mixed valence are.", "The remaining notes are on the crystal's structure and ground state.", "r²SCAN+U can choose the wrong magnetic order, or give one to a crystal that really has none.", "A U can give moments to a compound with one d electron that really has none, as it does the metal SrVO₃, and VO₂, whose ions really pair.", "With a U, an order of the d orbitals can distort a crystal far more than it really does."], "values": {"band_gap_eV": 1.23, "gap_type": null, "least_direct_gap_eV": null, "sizes_of_the_largest_moments_within_atomic_spheres_μB": {"Ti": 0.58}}, "structure": {"cell": {"a": 14.339, "c": 5.965}, "sites": [["Ba", "2a", 0, 0, 0], ["Ba", "2c", 0, 0.5, 0.25], ["Ti", "8g", 0.0876, 0.2332, 0.5001], ["Ti", "8g", 0.0906, 0.7361, 0.7551], ["Ti", "8g", 0.0943, 0.2457, 0.0023], ["Ti", "8g", 0.095, 0.7448, 0.2469], ["O", "8g", 0.0207, 0.6773, 0.9963], ["O", "8g", 0.0229, 0.1778, 0.2453], ["O", "8g", 0.0231, 0.6806, 0.5049], ["O", "8g", 0.0249, 0.1781, 0.7543], ["O", "8g", 0.143, 0.313, 0.2532], ["O", "8g", 0.1453, 0.8182, 0.9866], ["O", "8g", 0.1483, 0.3084, 0.7457], ["O", "8g", 0.1492, 0.812, 0.5129]], "relaxed_in": "r²SCAN+U (U = 1.4 eV on Ti)", "starting_structure": "a calculated one from the Alexandria database"}, "ground_state": {"method": "r²SCAN+U", "program": "dft", "energy_above_hull_meV_per_atom": 4, "band_gap_eV": 0.56, "magnetic_order": "antiferromagnetic", "kind_of_order_is_decided_in_this_method": false}, "notes_on_the_results": {"notes": ["Whether the gap is direct is left open, since the calculated cell, of 100 atoms, is nearly 8 copies of a smaller one, whose bands it folds together.", "The remaining notes are on the crystal's structure and ground state.", "The crystal's relaxation began in space group I4_1/a with 50 atoms in the primitive cell, and didn't keep that symmetry.", "Against the structure on which the magnetic orders were first compared, the lowest one's relaxation shifts atoms by up to 0.07 Å."]}, "run_times": {"this_property": ["HSE06 single point with band energies (100 atoms, 6 k-points, bands at 3 k-points, spin-polarised): 8.9 min on 32 vCPUs (AMD EPYC)."]}}